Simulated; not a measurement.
{"formula": "K2HfCl2F4", "space_group": "C2/m", "property": "spin–orbit splittings at the band edges", "method": {"name": "r²SCAN with spin–orbit coupling", "program": "our DFT code", "known_error": "In our tests on 11 semiconductors with no atom heavier than tellurium, r²SCAN's split-off energies were typically 5% under the measured ones (in Carrier and Wei, arXiv:cond-mat/0403409), while its gaps are usually too narrow, and its spin splittings have had only one test against measurement (Sakano et al., arXiv:1205.3005)."}, "notes": ["The bands, and so the gap, were made self-consistent with spin–orbit coupling, with no atom moved.", "The crystal has an inversion, which with time reversal keeps every level twofold, so no band's spins are split.", "Coordinates of k are in the reciprocal axes of the conventional cell.", "The remaining notes are on the crystal's structure and ground state.", "The gap of a halide in r²SCAN is typically 25 to 35% too narrow, by our tests."], "values": {"r²SCAN_gap_without_the_coupling_eV": 6.29, "r²SCAN_gap_with_the_coupling_eV": 6.21, "valence_top_at": "near k = (0.67, 0, 0)", "conduction_bottom_at": "Γ", "valence_spin_splitting_meV": 0, "valence_spin_splitting_coefficient_α_eV_Å": 0, "conduction_spin_splitting_meV": 0, "conduction_spin_splitting_coefficient_α_eV_Å": 0}, "structure": {"cell": {"a": 12.017, "b": 6.043, "c": 5.079, "beta": 94.13}, "sites": [["K", "4i", 0.3648, 0, 0.3545], ["Hf", "2a", 0, 0, 0], ["Cl", "4i", 0.1891, 0, 0.8236], ["F", "8j", 0.0488, 0.2395, 0.2503]], "relaxed_in": "r²SCAN", "starting_structure": "a calculated one from the Alexandria database"}, "ground_state": {"method": "r²SCAN", "program": "our DFT code", "energy_above_hull_meV_per_atom": 44, "magnetic_order": "none"}, "repeats": [{"of": "a study of the band edges with spin–orbit coupling", "report": ["VASP calculated the crystal again in r²SCAN with spin–orbit coupling, self-consistently and with no atom moved. VASP's levels were taken at the k-points of our DFT code's edges. The bands without the coupling are our DFT code's.", "Band gap with the coupling: 6.15 eV, indirect, from a point near k = (0.67, 0, 0) to Γ. At the conduction edge's k-point the direct gap is only 12 meV wider. Here k is in the reciprocal axes of the conventional cell.", "Without the coupling, neither edge is a threefold level that lies clear of the other bands, so no split-off energy is given.", "The crystal has an inversion, which with time reversal keeps every level twofold, so no band's spins are split."]}], "notes_on_the_results": {"notes": ["Without the coupling, neither edge is a threefold level that lies clear of the other bands, so no split-off energy is given."]}, "run_times": {"this_property": ["Our DFT code, r²SCAN+SOC single point with band energies (9 atoms, 48 k-points, with a search for the band edges over many further k-points): 17 s on 16 vCPUs (Intel Xeon)."]}}